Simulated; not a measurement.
{"formula": "V4RuIr5", "space_group": "P4/mmm", "property": "optical response and colour of a metal", "method": {"name": "r²SCAN", "program": "dft", "known_error": "In our tests on 21 metals, its reflectance near 633 nm missed the measured one by 4 percentage points in the median, but by 19 to 28 in copper, TiN and AuAl₂, and in an earlier test by 38 in VN."}, "notes": ["The spectrum is that of independent particles, without local fields or spin–orbit coupling. The free electrons' damping isn't calculated, but taken as 0.1 eV. The transitions between bands are smeared by 0.1 eV, and their lifetimes, which would smooth peaks and dips, are left out.", "A reflectance is a flat surface's at normal incidence, and the colour is that of its mirror reflection in daylight. They and ε are means over polarisations. The film is free-standing and has that mean ε, and the sunlight is AM1.5G. The sphere is far smaller than the wavelength, and a value for a range is a mean over photon energy. The dip is the lowest clear local minimum from 390 to 750 nm, and its place is only rough.", "The lowest plasmon is taken as the first energy at which ε₁ rises through zero with an ε₂ under 2, or under 5 if that zero is sharp. The strongest peak of energy loss can lie far higher. Over 8 eV ε₁ often grazes zero, so the plasmon can be many eV wide, and another zero could have counted. Its energy hasn't been tested against measurement."], "values": {"unscreened_plasma_energy_of_free_electrons_eV": 6.16, "least_unscreened_plasma_energy_over_polarisations_eV": 4.92, "polarisation_of_plasmon_and_onset": "across c", "lowest_plasmon_eV": 12.74, "interband_onset_eV": null, "reflectance_percent": {"450 nm": 65, "550 nm": 61, "633 nm": 62, "650 nm": 62}, "permittivity_at_633_nm": {"ε1": 0.55, "ε2": 33}, "dip_in_reflectance": {"wavelength_nm": 550, "reflectance_percent": 61}, "interband_ε2": {"0.5 eV": 96, "0.75 eV": 56, "1 eV": 42, "1.25 eV": 39, "1.5 eV": 36, "2 eV": 33, "3 eV": 28, "5 eV": 9.8}, "colour_CIELAB": {"L*": 83, "a*": 1, "b*": -3, "C*": 3}, "sunlight_absorbed_by_an_opaque_piece_percent": 32, "daylight_through_a_10_nm_film_percent": 12, "width_of_hyperbolic_range_eV": 0.0, "absorption_of_a_small_sphere_in_water_um2_per_um3": {"400 to 700 nm": 7.9, "700 to 1350 nm": 3.5}, "mean_interband_ε2_from_800_to_2500_nm": 49}, "structure": {"cell": {"a": 2.714, "c": 18.577}, "sites": [["V", "2g", 0, 0, 0.2036], ["V", "2g", 0, 0, 0.4011], ["Ru", "1a", 0, 0, 0], ["Ir", "1d", 0.5, 0.5, 0.5], ["Ir", "2h", 0.5, 0.5, 0.1022], ["Ir", "2h", 0.5, 0.5, 0.3022]], "relaxed_in": "r²SCAN", "starting_structure": "a calculated one from the Alexandria database"}, "ground_state": {"method": "r²SCAN", "program": "dft", "energy_above_hull_meV_per_atom": 92, "magnetic_order": "none"}, "notes_on_the_results": {"notes": ["The free electrons' plasma energy is 6.16 eV (6.7 across c and 4.9 along c). The plasmon is given for light polarised across c, where the crystal conducts best. That polarisation's ε₁ first rises through zero at 2.32 eV, but with an ε₂ of 33 that is too damped to count as a plasmon. The lowest zero that is sharp, or has little loss, is the plasmon at 12.74 eV.", "For light polarised across c, the ε₂ of the transitions between bands is already over 1 at 0.3 eV, the lowest energy that is looked at, so no onset is given. A clear window, in which it stays under 1 just above the plasmon, is looked for only where the plasmon lies under 5 eV.", "At 633 nm, by axis, ε is −2.1 + 33i across c and 5.8 + 34i along c. Depending on the polarisation, it reflects 62% across c and 60% along c, a contrast of 3 points by the unrounded values.", "The absorption of a small sphere of it in water has no strong, clear peak between 0.5 and 5 eV, but rises to 45 μm² per μm³ by 5 eV. The sphere's plasmon needs ε₁ near −3.5 and a small ε₂.", "From 1.29 eV to 2.31 eV, ε₁ is negative for one polarisation and positive for another, and that is the widest of several such stretches. But to count as hyperbolic it has to be larger in size than ε₂ in both, and no such range is 0.05 eV wide. Within that stretch it comes nearest at 1.79 eV, where ε is −3.7 + 35i across c and 3.6 + 34i along c."]}, "run_times": {"this_property": ["r²SCAN single point with independent-particle optics (10 atoms, 484 k-points, 242-point k-mesh for the optics, 174 bands, k·p interpolation between the k-points): 2.2 min on 4 vCPUs (Intel Xeon)."]}}